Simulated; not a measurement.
{"formula": "AsTeS3", "space_group": "P2_1/c", "property": "band gap", "method": {"name": "HSE06, without phonons or spin–orbit coupling, but for the values that name the coupling", "program": "dft"}, "notes": ["The change that spin–orbit coupling makes to the gap is from HSE06 made self-consistent with it.", "Coordinates of k are in the reciprocal axes of the conventional cell."], "structure": {"cell": {"a": 3.569, "b": 16.459, "c": 9.016, "beta": 91.26}, "sites": [["As", "4e", 0.2515, 0.1237, 0.4737], ["Te", "4e", 0.2913, 0.5839, 0.6313], ["S", "4e", 0.2465, 0.7059, 0.9482], ["S", "4e", 0.2528, 0.029, 0.6586], ["S", "4e", 0.2747, 0.0949, 0.0657]], "relaxed_in": "r²SCAN+rVV10", "starting_structure": "a calculated one from the Alexandria database"}, "values": {"band_gap_eV": 0.44, "gap_type": "direct", "valence_top_at": "zone-boundary point k = (0.5, 0, 0)", "conduction_bottom_at": "zone-boundary point k = (0.5, 0, 0)", "least_direct_gap_eV": 0.44, "band_gap_with_spin_orbit_eV": 0.45, "least_direct_gap_with_spin_orbit_eV": 0.45}, "ground_state": {"method": "r²SCAN+rVV10", "program": "dft", "energy_above_hull_meV_per_atom": 113, "band_gap_eV": 0.21, "band_gap_with_spin_orbit_eV": 0.22, "magnetic_order": "none"}, "notes_on_the_results": {"notes": ["The coupling changes the ground state's gap, and its direct gaps on average, by so little that the bands are taken not to be inverted by it."], "on_the_method": {"known_error": "In our tests on 27 semiconductors to which it gave under 1 eV, HSE06 missed the measured gap by 0.2 eV on average."}}, "run_times": {"this_property": ["HSE06 single point with band energies, 4 runs (20 atoms): from 33 s (20 k-points, bands at 5 k-points) to 86 s (28 k-points, bands at 8 k-points) on 32 vCPUs (AMD EPYC), summing to 3.3 min.", "HSE06 single point with band energies, 2 runs (20 atoms, 10 k-points): 36 s (bands at 5 k-points) and 48 s (bands at 8 k-points) on 16 vCPUs (AMD EPYC).", "HSE06+SOC single point with band energies, 2 runs (20 atoms, 20 k-points): 6.0 min (bands at 1 k-point) and 7.2 min (bands at 5 k-points) on 16 vCPUs (AMD EPYC).", "Together these used 5.7 vCPU-hours."]}}